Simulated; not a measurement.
{"formula": "BaIn6Sn2", "space_group": "P4/mmm", "property": "electric field gradients and quadrupole couplings", "method": {"name": "r²SCAN", "program": "dft", "known_error": "In our tests on 74 crystals, 83 quadrupole couplings of various elements lay typically 10% from the measured ones, and within 25% four times in five, though small ones can be far off."}, "notes": ["The gradients are for atoms at rest. Vzz is the tensor's principal value of largest size. A coupling is the size of eQVzz/h, for the isotope's tabulated quadrupole moment Q (Stone, IAEA, INDC(NDS)-0833, 2021). A site's number counts its element's sites in the structure's order.", "Spin–orbit coupling is left out, which can move the gradients at and beside In and Sn. In our tests it moved some heavy elements' by next to nothing, and Bi's in Bi₂Se₃ by over half.", "The remaining notes are on the crystal's structure and ground state.", "r²SCAN puts grey tin, the reference for Sn, about 0.1 eV per atom too far below white tin, the metal (against the real difference in Mehl et al., arXiv:2010.07168). So a metal's formation energy can be about 0.1 eV too high for each Sn atom, as our fit to measured intermetallics also finds, with a wide scatter. That changes its energy above the hull only where elemental Sn is a competing phase."], "caution": "Some of these results are doubtful; see the notes after them.", "structure": {"cell": {"a": 4.781, "c": 11.642}, "sites": [["Ba", "1a", 0, 0, 0], ["In", "1b", 0, 0, 0.5], ["In", "1d", 0.5, 0.5, 0.5], ["In", "4i", 0, 0.5, 0.296], ["Sn", "2h", 0.5, 0.5, 0.1277]], "relaxed_in": "r²SCAN", "starting_structure": "a calculated one from the Alexandria database"}, "values": {"sites": {"Ba": {"Vzz_1e21_V_per_m2": 5.63, "asymmetry": 0.0, "isotope": "137Ba", "quadrupole_coupling_size_MHz": 32.1, "highest_NQR_line_MHz": 16.1}, "In1": {"Vzz_1e21_V_per_m2": -0.15, "asymmetry": 0.0, "Vzz_axis": "along c", "isotope": "115In", "quadrupole_coupling_size_MHz": 2.87, "highest_NQR_line_MHz": 0.478}, "In2": {"Vzz_1e21_V_per_m2": 2.39, "asymmetry": 0.0, "Vzz_axis": "along c", "isotope": "115In", "quadrupole_coupling_size_MHz": 44.5, "highest_NQR_line_MHz": 7.42}, "In3": {"Vzz_1e21_V_per_m2": 3.82, "asymmetry": 0.46, "Vzz_axis": "at right angles to c", "isotope": "115In", "quadrupole_coupling_size_MHz": 71.3, "highest_NQR_line_MHz": 11.7}, "Sn": {"Vzz_1e21_V_per_m2": 11.7, "asymmetry": 0.0}}}, "ground_state": {"method": "r²SCAN", "program": "dft", "energy_above_hull_meV_per_atom": 93, "magnetic_order": "none"}, "notes_on_the_results": {"notes": ["At In1, a coarser mesh of k-points changes the gradient by 7%.", "At In2, a coarser mesh of k-points changes the gradient by 5%.", "By Löwdin's projections, In1's p orbital along the axis of Vzz holds 0.55 electrons, and the two across it 0.55 each on average; In2's p orbital along the axis of Vzz holds 0.50 electrons, and the two across it 0.54 each on average; In3's p orbital along the axis of Vzz holds 0.56 electrons, and the two across it 0.59 each on average. These counts move charge from anions to cations, so they compare only between sites with like neighbours, and to about 0.03 electron. In our tests an imbalance of under 0.2 electron followed the gradient poorly.", "At Ba and Sn, a coarser mesh of k-points may change the gradient by up to a quarter, or by 0.04 × 10²¹ V/m² where it is small."]}, "run_times": {"this_property": ["r²SCAN single point with electric field gradients (9 atoms, 1,440 k-points): 15 s on 16 vCPUs (AMD EPYC).", "r²SCAN single point with electric field gradients (9 atoms, 726 k-points): 28 s on 4 vCPUs (AMD EPYC).", "r²SCAN single point (9 atoms, 300 k-points): 21 s on 4 vCPUs (AMD EPYC).", "Together these used 7.3 vCPU-minutes."]}}